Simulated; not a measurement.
{"formula": "MgNiRh4In2", "space_group": "P4/mmm", "property": "plasma frequency and Fermi velocity", "method": {"name": "r²SCAN", "program": "The DFT code and BoltzTraP2 26.3.1", "known_error": "In our tests on 28 metals, its plasma frequencies missed the measured ones by 13% in the median and were mostly too high, most of all in the magnets Fe and FeSn, at 1.7 and 2.6 times the measured."}, "notes": ["BoltzTraP2 interpolated the bands from 396 irreducible k-points. The sums over the Fermi surface are at 300 K, without spin–orbit coupling. The plasma frequency is Drude's, unscreened. All electrons are taken to have one mean free path λ, which isn't calculated. Correlations that make electrons heavier are left out.", "These are the figures of the magnetic order that is given, and can change much with that order.", "The remaining notes are on the crystal's structure and ground state.", "r²SCAN can give a metal moments that are too large, or that the real one lacks, and can choose the wrong order."], "structure": {"cell": {"a": 4.398, "c": 6.224}, "sites": [["Mg", "1a", 0, 0, 0], ["Ni", "1d", 0.5, 0.5, 0.5], ["Rh", "4i", 0, 0.5, 0.2589], ["In", "1b", 0, 0, 0.5], ["In", "1c", 0.5, 0.5, 0]], "relaxed_in": "r²SCAN", "starting_structure": "a calculated one from the Open Quantum Materials Database"}, "values": {"plasma_frequency_eV": 3.98, "rms_fermi_velocity_1e5_m_per_s": 5.67, "resistivity_times_mean_free_path_1e-16_ohm_m2": 22.2, "lowest_plasma_frequency_eV": 3.77, "highest_plasma_frequency_eV": 4.09, "resistivity_times_mean_free_path_along_best_axis_1e-16_ohm_m2": 20.6, "resistivity_times_mean_free_path_along_worst_axis_1e-16_ohm_m2": 26.2, "spin_polarisation_of_current_percent": 50}, "ground_state": {"method": "r²SCAN", "program": "dft", "energy_above_hull_meV_per_atom": 52, "magnetic_order": "ferromagnetic"}, "notes_on_the_results": {"notes": ["The plasma frequency is 4.09 eV in the ab plane and 3.77 along c, with a root mean square of 3.98.", "The resistivity times λ is 20.6 × 10⁻¹⁶ Ω m² in the ab plane and 26.2 along c, with a harmonic mean of 22.2.", "The mean plasma frequency is 3.44 eV for the majority spin and 2.00 eV for the minority spin, which add in squares. In these sums the two spins have 0.08 and 0.21 states per eV and atom, with root-mean-square velocities of 9.29 and 3.35 × 10⁵ m/s. With one relaxation time, the current's spin polarisation is 50%, in favour of the majority spin."]}, "run_times": {"this_property": ["r²SCAN single point with band energies, 5 runs (8 atoms, 784 k-points, spin-polarised): from 12 s (bands at 75 k-points) to 26 s (bands at 320 k-points) on 16 vCPUs (AMD EPYC), summing to 91 s.", "BoltzTraP2, band interpolation and Boltzmann transport, 3 runs (8 atoms, 15 bands): from 21 s (75 irreducible k-points) to 24 s (396 irreducible k-points) on 4 vCPUs (AMD EPYC), summing to 67 s.", "Together these used 29 vCPU-minutes."]}}